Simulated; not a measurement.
{"formula": "ScNi2Pd", "space_group": "P4/mmm", "property": "optical response and colour of a metal", "method": {"name": "r²SCAN", "program": "dft", "known_error": "In our tests on 21 metals, its reflectance near 633 nm missed the measured one by 4 percentage points in the median, but by 19 to 28 in copper, TiN and AuAl₂, and in an earlier test by 38 in VN."}, "notes": ["The spectrum is that of independent particles, without local fields or spin–orbit coupling. The free electrons' damping isn't calculated, but taken as 0.1 eV. The transitions between bands are smeared by 0.1 eV, and their lifetimes, which would smooth peaks and dips, are left out.", "A reflectance is a flat surface's at normal incidence, and the colour is that of its mirror reflection in daylight. They and ε are means over polarisations. The film is free-standing and has that mean ε, and the sunlight is AM1.5G. The sphere is far smaller than the wavelength, and a value for a range is a mean over photon energy.", "These are the figures of the magnetic order that is given, and can change much with that order. The plasma energy and colour can be far off if the moments are false.", "The lowest plasmon is taken as the first energy at which ε₁ rises through zero with an ε₂ under 2, or under 5 if that zero is sharp. The strongest peak of energy loss can lie far higher. Over 8 eV ε₁ often grazes zero, so the plasmon can be many eV wide, and another zero could have counted. Its energy hasn't been tested against measurement."], "caution": "The crystal's structure or ground state is in some doubt; see the notes after the results.", "structure": {"cell": {"a": 3.788, "c": 3.774}, "sites": [["Sc", "1a", 0, 0, 0], ["Ni", "2e", 0, 0.5, 0.5], ["Pd", "1c", 0.5, 0.5, 0]], "relaxed_in": "r²SCAN", "starting_structure": "a calculated one from the Alexandria database"}, "values": {"unscreened_plasma_energy_of_free_electrons_eV": 4.22, "polarisation_of_plasmon_and_onset": "none, as they are those of the mean ε", "lowest_plasmon_eV": 11.07, "interband_onset_eV": null, "reflectance_percent": {"450 nm": 60, "550 nm": 60, "633 nm": 61, "650 nm": 61}, "permittivity_at_633_nm": {"ε1": 5.7, "ε2": 36}, "interband_ε2": {"0.5 eV": 19, "0.75 eV": 22, "1 eV": 17, "1.25 eV": 19, "1.5 eV": 27, "2 eV": 35, "3 eV": 18, "5 eV": 6.3}, "colour_CIELAB": {"L*": 82, "a*": -1, "b*": 1, "C*": 1}, "sunlight_absorbed_by_an_opaque_piece_percent": 43, "daylight_through_a_10_nm_film_percent": 13, "width_of_hyperbolic_range_eV": 0.0, "absorption_of_a_small_sphere_in_water_um2_per_um3": {"400 to 700 nm": 10, "700 to 1350 nm": 3.3}, "mean_interband_ε2_from_800_to_2500_nm": 21}, "ground_state": {"method": "r²SCAN", "program": "dft", "energy_above_hull_meV_per_atom": 54, "magnetic_order": "ferromagnetic"}, "notes_on_the_results": {"notes": ["The mean ε₁ first rises through zero at 0.74 eV, but with an ε₂ of 26 that is too damped to count as a plasmon. The lowest zero that is sharp, or has little loss, is the plasmon at 11.07 eV.", "Up to 8 eV, the mean ε₂ of the transitions between bands has local peaks of 22 at 0.7 eV and 39 at 1.8 eV. It is already over 1 at 0.3 eV, the lowest energy that is looked at, so no onset is given. A clear window, in which it stays under 1 just above the plasmon, is looked for only where the plasmon lies under 5 eV.", "The absorption of a small sphere of it in water has no strong, clear peak between 0.5 and 5 eV, but rises to 85 μm² per μm³ by 5 eV. The sphere's plasmon needs ε₁ near −3.5 and a small ε₂.", "From 2.22 eV to 2.34 eV, ε₁ is negative for one polarisation and positive for another, and that is the widest of several such stretches. But to count as hyperbolic it has to be larger in size than ε₂ in both, and no such range is 0.05 eV wide. Within that stretch it comes nearest at 2.29 eV, where ε is 1.6 + 31i across c and −1.7 + 34i along c.", "The remaining notes are on the crystal's structure and ground state.", "DFT often gives a metal weak moments that the real one lacks, so this one's may not be real."]}, "run_times": {"this_property": ["r²SCAN single point with independent-particle optics (4 atoms, 3,920 k-points, 1,960-point k-mesh for the optics, 71 bands, k·p interpolation between the k-points, spin-polarised): 2.0 min on 4 vCPUs (AMD EPYC)."]}}